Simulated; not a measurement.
{"formula": "MgRuTaO6", "space_group": "P4_2nm", "property": "relaxed structure and formation energy", "method": {"name": "r²SCAN", "program": "dft", "known_error": "On oxides and halides in our tests, it missed measured formation enthalpies by 0.07 eV per atom and volumes by 1% on average. Its competing phases and elements may have used one too. Put on one zero, their energies agreed within 0.13 meV per atom in nine of ten, but about one magnetic run in fifty ended in another state."}, "notes": ["A learned potential took the relaxation's first steps, and DFT finished it. No distortion of lower symmetry was looked for, except any that an order of spins or orbitals brings, so the crystal may be unstable against one.", "The values with spin–orbit coupling rest on a further run, with no atom moved and the spins started along c. All the others leave it out.", "The hull is built from a list of measured and predicted phases of these elements, in the same method. Most of those were relaxed by a learned potential and then loosely by DFT, which in a few left the potential's cell as it was.", "In our tests the cohesive energies of 22 transition metals missed by 0.4 eV per atom on average, and a compound carries its elements' errors in proportion.", "A label such as O1 counts that element's sites, in the structure's order.", "The formation energy is relative to hcp Mg, hcp Ru, bcc Ta and O₂ molecules.", "Our list of phases has no other structure of this formula, so none was compared.", "Its gap is called direct or indirect in the zone of the magnetic cell, which is twice as large as the crystal's primitive cell and folds its bands.", "The magnetic orders were compared without spin–orbit coupling, which is strong on Ru, and can change which is lowest.", "r²SCAN can choose the wrong magnetic order, or give one to a crystal that really has none."], "caution": "Some of these results are doubtful; see the notes after them.", "structure": {"cell": {"a": 4.679, "c": 9.084}, "sites": [["Mg", "2a", 0, 0, 0], ["Ru", "2a", 0, 0, 0.331], ["Ta", "2a", 0, 0, 0.6683], ["O", "4c", 0.1886, 0.1886, 0.4959], ["O", "4c", 0.199, 0.199, 0.1752], ["O", "4c", 0.2049, 0.2049, 0.8234]], "relaxed_in": "r²SCAN", "before_relaxation": {"source": "a calculated one from the Alexandria database", "space_group": "P4_2nm", "cell": {"a": 4.743, "c": 9.175}, "sites": [["Mg", "2a", 0, 0, 0], ["Ru", "2a", 0, 0, 0.3308], ["Ta", "2a", 0, 0, 0.6689], ["O", "4c", 0.1884, 0.1884, 0.4962], ["O", "4c", 0.1994, 0.1994, 0.1741], ["O", "4c", 0.2039, 0.2039, 0.8224]]}}, "values": {"formation_energy_eV_per_atom": -2.301, "energy_above_hull_meV_per_atom": 35, "cohesive_energy_eV_per_atom": 5.97, "band_gap_eV": 1.12, "gap_is_direct": false, "least_direct_gap_eV": 1.15, "density_g_per_cm3": 6.72, "volume_Å3_per_atom": 11.05, "magnetic_order": "antiferromagnetic", "kind_of_order_is_decided_in_this_method": true, "net_moment_μB_per_formula_unit": 0.0, "formation_energy_with_spin_orbit_eV_per_atom": -2.299, "band_gap_with_spin_orbit_eV": 1.1, "dimensions_of_bonding": 3, "is_polar": true, "nearest_neighbours_Å": {"Ru–O": 1.93, "Ta–O": 1.96, "Mg–O": 2.06}, "neighbours": {"Mg": "6 O (2 at 2.06, 2 at 2.07 and 2 at 2.10 Å) [MgO₆ octahedron, angles 79 to 100°]", "Ru": "6 O (2 at 1.93 and 4 at 1.95 Å) [RuO₆ octahedron, angles 80 to 97°]", "Ta": "6 O (2 at 1.96, 2 at 1.99 and 2 at 2.00 Å) [TaO₆ octahedron, angles 77 to 98°]", "O1": "1 Ru at 1.95 Å, 1 Ta at 2.00 Å and 1 Mg at 2.06 Å", "O2": "1 Ru at 1.93 Å, 1 Ta at 1.99 Å and 1 Mg at 2.07 Å", "O3": "1 Ru at 1.95 Å, 1 Ta at 1.96 Å and 1 Mg at 2.10 Å"}, "shortest_distances_of_other_pairs_Å": {"Mg–Ru": 3.01, "Mg–Ta": 3.01, "Ru–Ta": 3.06}, "lowest_mixture_of_other_formulas": [{"formula": "MgRu2O6", "space_group": "P4_2/mnm", "share_of_atoms": 0.5, "formation_energy_eV_per_atom": -1.529, "structure_is_from": "OQMD"}, {"formula": "MgTa2O6", "space_group": "Pbcn", "share_of_atoms": 0.5, "formation_energy_eV_per_atom": -3.141, "structure_is_by_analogy": true}], "energy_above_that_mixture_meV_per_atom": 35}, "notes_on_the_results": {"notes": ["Through its 6 O, Mg shares edges with 1 Ru and 1 Ta, and corners with 4 Ru and 4 Ta. Through its 6 O, Ru shares edges with 1 Mg and 1 Ta, and corners with 4 Mg and 4 Ta. Through its 6 O, Ta shares edges with 1 Mg and 1 Ru, and corners with 4 Mg and 4 Ru.", "The MgTa₂O₆ in the mixture lies 6 meV per atom below a measured form, which is in space group P4_2/mnm (COD 2002433).", "Without a U, the gap in r²SCAN of a compound with moments on an open d shell can be several times too narrow."]}, "run_times": {"relaxation_and_ground_state": ["The learned potential PET-MAD, first guess at the structure, which DFT may not use (18 atoms): 15 s on 4 vCPUs (AMD EPYC).", "r²SCAN single point, 8 runs (18 atoms): from 13 s (100 k-points, light settings) to 36 s (192 k-points, spin-polarised) on 4 vCPUs, summing to 3.3 min.", "r²SCAN single point, 8 runs (spin-polarised): from 15 s (36 atoms, 75 k-points, light settings) to 38 s (36 atoms, 64 k-points, light settings) on 16 vCPUs (AMD EPYC), summing to 3.2 min.", "r²SCAN relaxation, 3 runs (spin-polarised): from 22 s (18 atoms, 100 k-points, 7 steps) to 33 s (36 atoms, 36 k-points, 6 steps) on 16 vCPUs (AMD EPYC), summing to 78 s.", "r²SCAN single point with band energies, 3 runs (36 atoms, spin-polarised): from 18 s (3×3×3 k-mesh, bands at 9 k-points) to 49 s (100 k-points, bands at 40 k-points) on 16 vCPUs (AMD EPYC), summing to 1.7 min.", "r²SCAN+SOC single point with band energies (36 atoms, 3×3×3 k-mesh, bands at 9 k-points): 2.2 min on 16 vCPUs (AMD EPYC).", "Together these used 2.5 vCPU-hours."]}}